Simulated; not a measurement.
{"material": "amorphous Sb₂₂Ge₈S₇₀", "nominal_atomic_percent": {"Ge": 8.0, "S": 70.0, "Sb": 22.0}, "how_its_cells_were_made": "A learned potential (a NEP) cooled 6 melts of about 100 atoms (starting temperature 1200 K) at 0.7 K/ps, under 0.3 GPa, and another, PET-MAD, annealed them. VASP, in r²SCAN+rVV10 without spin, then relaxed each glass's atoms and volume at 0 K. The melts were cooled under a load, which was chosen to bring six trial glasses near their measured densities. So fast a quench leaves more disorder than a real glass has, and the composition may really crystallise or unmix.", "cells": 6, "density": {"method": "The volume that VASP's r²SCAN+rVV10 gave after the learned potential's quench.", "known_error": "It was about 4% under the measured density in 32 chalcogenide glasses and films.", "g_per_cm3": 3.31}, "thermal_conductivity": {"method": "Calculated by the harmonic theory of Allen and Feldman, in r²SCAN+rVV10 without spin, by our plane-wave PAW DFT code. That relaxed each cell's atoms again at its volume, to 0.003 eV/Å, and found its force constants by perturbation theory, at 300 eV and Γ. They were interpolated to 4×4×4 wavevectors, with the long-ranged forces of the Born charges. Those forces are left out in cell 3, where the filled and empty levels at that k-point, which may be a defect's, lie within 0.5 eV, and the levels there are smeared by 0.05 eV. A mode's diffusivity sums its couplings to the others by the heat flux, and we gave that sum's delta function a Gaussian's standard deviation of 0.53 to 0.55 meV, which is four spacings of the lower half of the modes. The modes have Bose–Einstein statistics, and the structure is frozen at every temperature. Anharmonicity, the long free paths of sound waves, any electrons' heat and a film's interfaces are left out.", "known_error": "It usually reads low, and it failed its check on changes. For about 35 chalcogenide glasses and films at room temperature, it gave a median of about 0.75 of the measured value, and 0.6 to 1.15 for eight in ten. Most bulk selenides read about 0.7, as did Ge₂Sb₂Te₅, the best-measured film, while one laboratory's films and two Te-rich glasses mostly read high. It followed the changes among bulk Ge–Ga–Se glasses, but among like tellurides it did worse than assuming none. Other temperatures are unchecked, and many such glasses soften or crystallise below 600 K.", "numerical_tests": "In tests on about ten chalcogenide cells, another k-point moved the value at 300 K by up to 4%, and the recommended 500 eV by about 1% at most. Leaving out the Born charges' forces lowered it by 2 to 6%. VASP's force constants, with our own sum, gave 7% more in one cell. Twice the atoms moved GeSe₂'s by −1 ± 3%.", "cautions": ["Some of these results are doubtful; see the notes after them."], "at_300_k_w_per_m_k": 0.173, "its_standard_error_over_the_cells": 0.006, "by_cell_at_300_k_w_per_m_k": {"1": 0.174, "2": 0.165, "3": 0.163, "4": 0.172, "5": 0.16, "6": 0.201}, "thermal_diffusivity_at_300_k_mm2_per_s": 0.127, "by_temperature_w_per_m_k": {"100 K": 0.144, "150 K": 0.159, "200 K": 0.166, "250 K": 0.17, "300 K": 0.173, "400 K": 0.175, "500 K": 0.176, "600 K": 0.177}, "notes_on_the_results": {"cautions": ["In cell 6, some interpolated modes away from Γ are imaginary, and are left out."]}}, "minimum_thermal_conductivity": {"method": "Cahill and Pohl's formula, for comparison, with the speeds of sound from Voigt's averages of VASP's r²SCAN+rVV10 elastic constants. For those a learned potential proposed how the ions follow a strain.", "known_error": "It reads high. For about 35 chalcogenides, the value at 300 K was a median 1.3 times the measured one, and 1.1 to 2.1 for eight in ten. Such cells' Young's moduli average about 14% under the measured ones, so the speeds are probably a little low.", "longitudinal_and_transverse_speeds_km_per_s": [2.49, 1.34], "at_300_k_w_per_m_k": 0.31, "at_high_temperature_w_per_m_k": 0.32}, "thermodynamics": {"method": "Our harmonic sums over the same r²SCAN+rVV10 modes of our DFT code, at constant volume.", "known_error": "They weren't checked against measurements. They leave out anharmonicity, expansion, the glass transition and the configurational entropy.", "heat_capacity_j_per_g_k": {"100 K": 0.257, "150 K": 0.327, "200 K": 0.368, "250 K": 0.394, "300 K": 0.409, "400 K": 0.427, "500 K": 0.436, "600 K": 0.441}, "vibrational_entropy_at_300_k_j_per_k_and_mole_of_atoms": 34.6, "zero_point_energy_mev_per_atom": 37.2}, "vibrations": {"method": "Our sums over the same harmonic r²SCAN+rVV10 modes and Allen–Feldman diffusivities of our DFT code, with the cells pooled. A participation ratio is 1 where all atoms share a mode's energy equally.", "known_error": "They weren't checked against measurements. In four cells of various glasses, VASP's wavenumbers agreed within about 5 cm⁻¹ (root mean square). So small a cell describes the lowest band poorly, and overstates a localised mode's participation ratio.", "columns": ["per cent of the modes", "their mean diffusivity in mm²/s", "per cent of the conductivity at 300 K", "their mean participation ratio at Γ", "per cent of the infrared intensity at Γ, by the Born charges of cells 1, 2, 4, 5 and 6"], "by_wavenumber_per_cm": {"0 to 50": [11.9, 0.364, 37.6, 0.35, 2.2], "50 to 100": [18.4, 0.186, 29.4, 0.37, 5.2], "100 to 150": [15.9, 0.109, 14.7, 0.33, 9.0], "150 to 200": [11.2, 0.063, 5.8, 0.2, 9.7], "200 to 250": [4.8, 0.035, 1.3, 0.08, 9.5], "250 to 300": [10.7, 0.072, 5.8, 0.15, 30.0], "300 to 350": [11.9, 0.049, 4.2, 0.13, 14.8], "350 to 400": [6.5, 0.019, 0.8, 0.07, 10.9], "400 to 450": [4.4, 0.012, 0.3, 0.05, 6.2], "450 to 500": [2.6, 0.001, 0.0, 0.03, 0.8], "500 to 550": [1.4, 0.002, 0.0, 0.02, 1.1], "550 to 600": [0.2, 0.0, 0.0, 0.02, 0.1], "600 to 650": [0.1, 0.003, 0.0, 0.02, 0.2], "650 to 700": [0.1, 0.001, 0.0, 0.02, 0.2]}}, "dielectric_response": {"method": "Perturbation theory in r²SCAN+rVV10 by our DFT code, on one shifted k-point, with the ions' part from the harmonic modes at Γ. One soft mode can dominate that part in a cell, so these are medians over cells 1, 2, 4, 5 and 6.", "known_error": "These weren't checked against measurements, and defect levels in a quenched cell's gap can inflate them. In 99 chalcogenide cells the electronic constant was a median 6% above that of a method in VASP, and the static one 9%. In cells 1 and 5, the program warned that the k-points may be too few for this response.", "electronic_dielectric_constant": 6.76, "static_dielectric_constant": 15.1, "mean_born_charges_e": {"Ge": 2.67, "S": -1.22, "Sb": 2.9}}, "run_times": ["r²SCAN+rVV10 relaxation, perturbation theory with a field and Allen–Feldman sums in our DFT code, 5 runs (100 atoms): 548 to 721 s each on 16 vCPUs (AMD EPYC).", "r²SCAN+rVV10 relaxation, perturbation theory and Allen–Feldman sums in our DFT code (100 atoms): 524 s on 16 vCPUs (AMD EPYC)."]}